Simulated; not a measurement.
{"formula": "CoTi2S4", "space_group": "C2/m", "property": "pair of antisites", "of": {"defect": "Co and Ti on each other's sites", "charge": 0}, "method": {"name": "r²SCAN supercell, relaxed in a fixed cell", "program": "dft", "known_error": "It wasn't checked against measurement; in our tests larger cells changed it by up to 0.52 eV, and may change it by more where the two atoms aren't neighbours or leave their sites."}, "notes": ["Two nearby atoms of unlike elements, from among Co and Ti, were exchanged in an antiferromagnetic supercell of 70 atoms that repeats every 10.7 Å, and all atoms were relaxed in the fixed cell.", "The remaining notes are on the crystal's structure and ground state.", "Without a U, r²SCAN can turn an insulating sulfide or selenide with moments into a metal, as r²SCAN did GaV₄S₈ in our tests, though most such metals had no gap in HSE06 either.", "r²SCAN can give a metal moments that are too large, or that the real one lacks, and can choose the wrong order."], "values": {"energy_to_exchange_two_nearby_atoms_eV": 0.91}, "structure": {"cell": {"a": 12.762, "b": 3.414, "c": 5.906, "beta": 117.47}, "sites": [["Co", "2a", 0, 0, 0], ["Ti", "4i", 0.254, 0, 0.2432], ["S", "4i", 0.1195, 0, 0.7908], ["S", "4i", 0.375, 0, 0.7107]], "relaxed_in": "r²SCAN", "starting_structure": "a calculated one from the Materials Project"}, "ground_state": {"method": "r²SCAN", "program": "dft", "energy_above_hull_meV_per_atom": 0, "magnetic_order": "antiferromagnetic"}, "notes_on_the_results": {"notes": ["The pair is Co–Ti (2.88 Å), whose exchange takes 0.91 eV.", "The mean distance to the atoms that were nearest to each site goes from 2.40 to 2.44 Å with Ti on Co's site (6 S) and from 2.44 to 2.46 Å with Co on Ti's site (6 S, which end at 2.32 to 2.62 Å).", "The exchanged atoms' moments: Ti +0.4 μB, against +0.0 on its own site; Co +1.9 μB, against +1.8 on its own site. Each is counted in a sphere whose size follows the atom's shortest bond, so part of a change can come from that. It has a net moment of 1.37 μB.", "A learned potential (PET-OMat) gave DFT its first guess, and found no other low minimum by pushing the atoms around this pair, leaving aside any in which it goes back."]}, "run_times": {"this_property": ["The learned potential PET-OMat, relaxations of a supercell with an antisite pair (70 atoms, 1 defect position): 26 s on 16 vCPUs (AMD EPYC).", "r²SCAN relaxation in a fixed cell, 2 runs (70 atoms, 18 k-points, spin-polarised, 5 steps): 2.6 to 3.0 min each on 16 vCPUs (AMD EPYC).", "r²SCAN single point, 6 runs (spin-polarised): from 10 s (14 atoms, 90 k-points) to 11 min (70 atoms, 150 k-points) on 16 vCPUs (AMD EPYC), summing to 18 min.", "Together these used 6.3 vCPU-hours.", "Its runs, timed or not, include those on the perfect crystal."]}}